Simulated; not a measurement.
{"formula": "Cs2Hg3Cl8", "space_group": "C2/m", "property": "Bader charges", "method": {"name": "r²SCAN+rVV10, with Bader's analysis of the density", "program": "our DFT code", "known_error": "In our tests on over 100 crystals, our DFT code's and VASP's mean charges of an element differed by 0.01 e in the median, and by about 0.3 e at most, in perchlorates, where our DFT code's match a calculation with all the electrons."}, "notes": ["Sites are numbered by element in the order of the structure's list, and are given only where an element's atoms differ by 0.05 e or more.", "A Bader charge is not an oxidation state: in a salt it's usually smaller, and in an alloy it also counts how the atoms share the space.", "Our own script averages the atoms' charges, and gives any maximum of the density on a bond between two like atoms of a non-metal or metalloid to those atoms.", "The values leave out spin–orbit coupling.", "The remaining notes are on the crystal's structure and ground state.", "The gap of a halide in r²SCAN+rVV10 is typically 25 to 35% too narrow, by our tests."], "caution": "The crystal's structure or ground state is in some doubt; see the notes after the results.", "values": {"mean_charges_e": {"Cs": 0.88, "Hg": 0.9, "Cl": -0.56}, "charges_of_unlike_sites_e": {"Cl1": -0.52, "Cl2": -0.62, "Cl3": -0.55}, "mean_basin_volumes_Å3": {"Cs": 37.3, "Hg": 23.3, "Cl": 32.4}}, "structure": {"cell": {"a": 15.629, "b": 10.319, "c": 5.671, "beta": 106.57}, "sites": [["Cs", "4i", 0.2644, 0, 0.9811], ["Hg", "2a", 0, 0, 0], ["Hg", "4h", 0, 0.3062, 0.5], ["Cl", "4i", 0.1103, 0, 0.3791], ["Cl", "4i", 0.3987, 0, 0.595], ["Cl", "8j", 0.0989, 0.2345, 0.8856]], "relaxed_in": "r²SCAN+rVV10", "starting_structure": "a calculated one from the Alexandria database"}, "ground_state": {"method": "r²SCAN+rVV10", "program": "our DFT code", "energy_above_hull_meV_per_atom": 49, "magnetic_order": "none"}, "notes_on_the_results": {"notes": ["The basins leave out 8% of the cell, where the density is under 0.001 electrons per bohr³.", "The remaining notes are on the crystal's structure and ground state.", "The crystal's relaxation moved far from the starting structure."]}, "run_times": {"this_property": ["Our DFT code, r²SCAN+rVV10 single point with Bader charges (13 atoms, 96 k-points): 18 s on 16 vCPUs (Intel Xeon)."]}}